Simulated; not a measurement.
{"formula": "Mg4SnSb", "space_group": "P4/mmm", "property": "orbital make-up of the electronic states", "method": {"name": "r²SCAN, with Löwdin's projections of the states", "program": "our DFT code", "known_error": "In our tests on 61 crystals, our DFT code and VASP agreed within 0.05 eV on a centre and 1 point on a share nine times in ten, but another choice of orbitals often changes a share by 10 to 60% of itself, and typically moves a centre by 0.1 eV, or by 0.3 for an early metal's d and 0.7 for a metal's p."}, "notes": ["Our DFT code projects the states on free atoms' orbitals, made orthogonal by Löwdin's method, and our own script averages over energy, so counts and shares are approximate.", "A shell's centre is the mean energy of the middle 80% of its filled states, over all its element's atoms, and its marks are the means around their 10% and 90% points. Its count includes its share of the bonds, so a formally empty shell has one too.", "Energies are from the Fermi level, and states are counted down to −17 eV. A shell may have gaps between its marks, so its centre is a mean and needn't be a level. Weight in a distant band can pull a mark far out, and the centre too.", "Densities of states are of both spins, and are converged to about 5%, except beside narrow peaks and in dips. Those at the Fermi level are averaged over about 0.1 eV, so beside a steep edge they take in its tail.", "These states are calculated without spin–orbit coupling, which would split Sb 5p and Sn 5p."], "caution": "Some of these results are doubtful; see the notes after them.", "structure": {"cell": {"a": 4.807, "c": 6.805}, "sites": [["Mg", "4i", 0, 0.5, 0.242], ["Sn", "1a", 0, 0, 0], ["Sb", "1d", 0.5, 0.5, 0.5]], "relaxed_in": "r²SCAN", "starting_structure": "a calculated one from the Alexandria database"}, "values": {"filled_shells": {"Sn 5s": {"electrons_per_atom": 1.7, "centre_eV": -8.82, "lower_mark_eV": -9.3, "upper_mark_eV": -5.7}, "Sn 5p": {"electrons_per_atom": 4.6, "centre_eV": -3.36, "lower_mark_eV": -5.4, "upper_mark_eV": -2.1}, "Sb 5s": {"electrons_per_atom": 1.8, "centre_eV": -10.93, "lower_mark_eV": -11.3, "upper_mark_eV": -7.8}, "Sb 5p": {"electrons_per_atom": 4.9, "centre_eV": -4.14, "lower_mark_eV": -5.6, "upper_mark_eV": -2.6}}, "states_at_the_fermi_level_per_eV_per_atom": 0.4, "mean_states_per_eV_per_atom_in_ranges_from_the_fermi_level": {"−1.5 to 0 eV": 0.11, "−0.3 to 0 eV": 0.33, "0 to 0.3 eV": 0.51, "0 to 1.5 eV": 0.59}, "shares_at_the_fermi_level_percent": {"Sn 5p": 4, "Sb 5p": 4, "Sb 5s": 3, "Sn 5s": 1, "the rest": 89}, "states_at_the_fermi_level_per_eV_per_atom_of_its_element": {"Sn 5s": 0.022, "Sn 5p": 0.088, "Sb 5s": 0.073, "Sb 5p": 0.084}}, "ground_state": {"method": "r²SCAN", "program": "our DFT code", "energy_above_hull_meV_per_atom": 101, "magnetic_order": "none"}, "notes_on_the_results": {"notes": ["Within 1.5 eV of the Fermi level the density of states, per eV and atom and averaged over about 0.1 eV, is highest (0.84) at +1.40 eV. Unaveraged, it is under 0.002, as in a gap or a very light band, from about −1.56 to −0.86 eV.", "The rest of the states lies in shells that aren't named, such as most elements' outer s, or in no orbital, as between the atoms. At the Fermi level it is so large that the named shells are a poor description. Most metals' empty p shells aren't projected on, so their neighbours' counts and shares take in part of that weight."]}, "run_times": {"this_property": ["Our DFT code, r²SCAN single point with density of states (6 atoms, 320 k-points, 1,960-point k-mesh for the density of states): 27 s on 4 vCPUs (AMD EPYC)."]}}